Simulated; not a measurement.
{"subject": "A step of wet etching: the Zr–O bond of Zr(OSiH₃)₂(OH)–OSiH₃, attacked in water by HF with H₃O⁺, with 3 further water molecules", "context": "The cluster is a free molecule that stands for one site of a silicate of Zr, with no lattice to hold it. A metal starts with at most four neighbours here, fewer than it has in many solids, and so may react far more easily than its film. Its levels include its uptake of water, which is taken to be fast, so they aren't like for like with a nonmetal's. It can take up only the case's own few waters, which it shares with any second metal, so it may still have too few. The etchant is met in acidified HF. Clusters and etchants are crossed systematically, so this needn't be a workable etch, and one step's rate isn't a film's etch rate.", "cluster_smiles": "[OH][Zr:1]([O][SiH3])([O][SiH3])[O:2][SiH3]", "etchant_smiles": "[FH:3].[OH3+]", "numbered_atoms": "1 is the centre, 2 leaves it, and 3 or an atom like it attacks. Protons on N, O, S and halogens are free to move, so the names are of the starting forms.", "total_charge": 1, "method": {"search": "A learned potential (OrbMol-v2), with a correction for the solvent that we fitted to DFT, searched at random for the complexes, intermediates and saddles, with protons passing directly or by way of the other molecules. It kept only paths on which the named etchant breaks the named bond, though a water may bind the centre too, and which leave the cluster's other bonds whole. So an attack by another of the molecules, on another bond or on a capping group may be faster. It also left out structures with a further bridge to a metal, which can be much lower. Most of that search ran on a quicker network that we taught to copy the potential, which then refined the lowest. A second search tried more of the waters on each metal, and other ways of sharing them and their protons, at the minima and saddles of the likelier paths, and a third did so again at those that then seemed to decide the barrier. DFT converged those that seemed clearly lower, and ωB97M-V chose among them. B3LYP-D4 binds each of a metal's ligands about 10 kJ/mol more weakly than ωB97M-V. That, and its liking for H₃O⁺, were then allowed for in choosing those forms, the paths and the side wells. All structures are closed shells, so no path by way of radicals, or of the solid's own electrons and holes, was searched.", "structures_and_vibrations": "B3LYP-D4 in PySCF, in a C-PCM continuum of water with SMD's radii (but at least 2 Å for metals), then converged the lowest candidates, followed each saddle downhill to both its ends by relaxations in short steps, and gave the vibrations, by differences of its forces. Its basis is def2-SVP on H to F, and def2-TZVP on heavier atoms without the main groups' f functions, with diffuse functions on N, chalcogens and halogens. Every structure, vibration and energy here is from DFT or beyond. ", "energies": "Final energies are single points by PySCF, in the def2-TZVPD basis with density fitting, in SMD's continuum of water at 25 °C, with SMD18's radii for Br and I and at least 2 Å for each metal. Elements past Kr have def2's scalar-relativistic core potentials, and there is no other relativity, no spin–orbit coupling and no counterpoise correction. The second continuum is C-PCM, with 1.2 times the van der Waals radii (1.32 Å for H, and at least 2.4 Å for metals) and no surface tensions. The values in a vacuum are on the same structures. There most ions with two or more negative charges don't bind their last electrons, which only the basis holds in. CCSD(T) is a composite estimate of its basis limit in a vacuum, with ωB97M-V's solvation energy added: Hartree–Fock in quadruple zeta, MP2's correlation extrapolated from triple and quadruple zeta (both by PySCF), and Psi4's DLPNO-CCSD(T) less its local MP2 in triple zeta, with its normal cut-offs, but for a tight one on pairs and looser ones on triples. The bases are jun-cc-pV(n+d)Z for H, B to F and Al to Cl, cc-pwCVnZ for the d block, and aug-cc-pwCVnZ less its highest diffuse shell for the heavier p block, with core potentials from Cu on. The d block's outer cores and the heavier p block's d shells are correlated, and other cores are frozen. On 14 small reactions of ours, the local approximation was 0.014 eV (0.6% of their mean size) from canonical CCSD(T) on average, and at most 0.04 eV (3%), and bound every complex a little too weakly.", "charges_and_bond_orders": "Charges, Wiberg's bond orders (both in intrinsic atomic orbitals) and frontier levels are ωB97M-V's in SMD. Atoms are numbered by their lines in that point's own structure, and angles are in degrees.", "free_energies": "A free energy adds to each method's energy the zero-point and thermal terms of a rigid rotor and harmonic oscillator, with Grimme's free-rotor entropy for soft modes, at 1 mol/L. Each state is the lowest arrangement that was found for it, with no symmetry number or entropy of conformers, so values are for one bond. Changes of conformer and of hydrogen bonds, the moves of protons away from an intermediate's centre or within the reactants' and products' complexes, and a metal's uptake of water are all taken to be fast.", "barriers_and_rates": "The barrier is the largest rise in free energy along the path, from the separate reactants, their complex, or any intermediate that is reached before that rise's top. B3LYP-D4, with estimated thermal terms, judges which minima off the path are so reached. But where such a minimum seemed deep enough to raise the barrier, and its way in lay within about 30 kJ/mol of that top, ωB97M-V at 25 °C settles it for all methods. Every method's barrier is along the path that is lowest by ωB97M-V, which needn't be its own lowest. Rates are Eyring's, with no tunnelling or recrossing. The continuum is that of pure water at 25 °C at every temperature, which is a rough stand-in for a hot or concentrated bath, and its own entropy is counted in the energy. Bringing molecules together costs a gas's entropy here, so a barrier from the separate reactants probably grows too fast with temperature, by roughly 15 kJ/mol in 100 K, and these rates give no reliable activation energy."}, "known_errors": "These calculations missed their check against measurements, in every method. On 31 measured rates of molecules in water, ωB97M-V's barriers are 13 kJ/mol (17%) off on average, which is over a hundredfold in rate. It orders 49 of 53 clearly different pairs of molecules' rates rightly, but its differences are about as far off as the measured ones are large. Against 19 etch rates of Si, Ge and their compounds, each taken as one site's barrier, it's 27 kJ/mol (30%) off, and orders only 16 of 21 clear pairs rightly, so it doesn't predict selectivities. Its 22 activation energies are 30 kJ/mol (51%) too low on average. No molecule tested an oxidation, fluoride's attack on Si, or any bond of Si or Ge but Si–O, and nothing tested HfO₂, ZrO₂, a low-k film or any III–V compound but AlN. For metals, ωB97M-V's barriers are 15 kJ/mol (29%) too low on average for eight exchanges on dissolved Al and Ga. Against nine etch rates of metals' oxides they are 44 (54%) too low, and order only 8 of 14 clear pairs rightly. In our own tests, three new searches in place of the one, with an earlier and less thorough way of following them up, moved 102 barriers by 4 kJ/mol (6%) on average, 13 of them by over 10, and by at most 26. Converging and vibrating the structures again in a triple-zeta basis on every atom moved 21 smaller cases' barriers by 1.2 kJ/mol (1.4%) on average, and by at most 4. The forces leave out the grid's response. Adding it, on a finer grid, moved 34 structures' free energies by 0.3 kJ/mol on average (0.4% of a typical barrier), and by at most 3.", "separate_reactants": {"about": "The zero of every level is the cluster alone at 1 mol/L, and the etchant together with its waters at 1 mol/L, each in the continuum. That leaves out the coming together of HF and H₃O⁺ from a dilute bath, whose free energy is +21 kJ/mol by ωB97M-V at 1 mol/L, from three waters round each. Its metal has taken up no more water there, so the other levels include any that it then binds.", "cluster": {"centre": "Zr2", "centre's_charge": 1.85, "centre's_neighbours": [{"atoms": "Zr2–O7", "group": "O(Si), which leaves", "length_ang": 1.971, "bond_order": 0.85, "charge": -0.94, "hydrogen_bonds_accepted": 0}, {"atoms": "Zr2–O1", "group": "OH", "length_ang": 1.984, "bond_order": 0.89, "charge": -0.85, "hydrogen_bonds_accepted": 0, "angle_from_the_leaving_atom": 111}, {"atoms": "Zr2–O3", "group": "O(Si)", "length_ang": 1.972, "bond_order": 0.85, "charge": -0.94, "hydrogen_bonds_accepted": 0, "angle_from_the_leaving_atom": 108}, {"atoms": "Zr2–O5", "group": "O(Si)", "length_ang": 1.974, "bond_order": 0.86, "charge": -0.93, "hydrogen_bonds_accepted": 0, "angle_from_the_leaving_atom": 110}], "highest_filled_eV": -10.666, "lowest_empty_eV": 0.577, "imaginary_modes_counted_as_real_per_cm": ["10i"]}, "etchant_with_its_waters": {"molecules": "HF + H₃O⁺ + 3 H₂O", "highest_filled_eV": -12.274, "imaginary_modes_counted_as_real_per_cm": ["30i"]}}, "mechanism": "binding first: the metal takes a new group, beside its waters or in place of one, and the bond breaks afterwards", "lowest_path_found": [{"point": "the reactants' complex", "molecules": "Si₃ZrH₁₅O₆⁺ + HF + 2 H₂O", "free_energy_at_25_C_kJ_per_mol": {"ωB97M-V": -66.1, "PBE0-D3(BJ)": -47.7, "r²SCAN-D4": -54.5, "LC-ωPBE-D3(BJ)": -60.5, "ωB97M-V in C-PCM": -76.8}, "energy_without_thermal_terms_by_ωB97M-V_kJ_per_mol": -144.9, "centre": "Zr2", "centre's_charge": 1.76, "centre's_neighbours": [{"atoms": "Zr2–O7", "group": "O(Si), which leaves", "length_ang": 2.024, "bond_order": 0.74, "charge": -0.93, "hydrogen_bonds_accepted": 1}, {"atoms": "Zr2–O1", "group": "OH₂", "length_ang": 2.303, "bond_order": 0.31, "charge": -0.71, "hydrogen_bonds_accepted": 0, "angle_from_the_leaving_atom": 84}, {"atoms": "Zr2–O3", "group": "O(Si)", "length_ang": 1.969, "bond_order": 0.9, "charge": -0.9, "hydrogen_bonds_accepted": 0, "angle_from_the_leaving_atom": 100}, {"atoms": "Zr2–O5", "group": "O(Si)", "length_ang": 1.974, "bond_order": 0.89, "charge": -0.9, "hydrogen_bonds_accepted": 0, "angle_from_the_leaving_atom": 100}, {"atoms": "Zr2–O11", "group": "OH₂", "length_ang": 2.295, "bond_order": 0.32, "charge": -0.69, "hydrogen_bonds_accepted": 0, "angle_from_the_leaving_atom": 164}, {"atoms": "Zr2–O13", "group": "OH₂", "length_ang": 2.264, "bond_order": 0.35, "charge": -0.72, "hydrogen_bonds_accepted": 0, "angle_from_the_leaving_atom": 93}], "imaginary_modes_counted_as_real_per_cm": ["3i"]}, {"point": "saddle 1", "what": "Between the two ends of its descents, Zr2–F9 forms.", "unstable_mode_per_cm": "133i", "that_mode_mostly_changes": ["Zr2–F9"], "free_energy_at_25_C_kJ_per_mol": {"ωB97M-V": -37.2, "PBE0-D3(BJ)": -8.8, "r²SCAN-D4": -20.2, "LC-ωPBE-D3(BJ)": -25.4, "ωB97M-V in C-PCM": -56.3}, "energy_without_thermal_terms_by_ωB97M-V_kJ_per_mol": -119.5, "centre": "Zr2", "centre's_charge": 1.75, "centre's_neighbours": [{"atoms": "Zr2–O7", "group": "O(Si), which leaves", "length_ang": 1.982, "bond_order": 0.83, "charge": -0.92, "hydrogen_bonds_accepted": 0}, {"atoms": "Zr2–O1", "group": "OH₂", "length_ang": 2.329, "bond_order": 0.31, "charge": -0.71, "hydrogen_bonds_accepted": 0, "angle_from_the_leaving_atom": 81}, {"atoms": "Zr2–O3", "group": "O(Si)", "length_ang": 1.993, "bond_order": 0.82, "charge": -0.93, "hydrogen_bonds_accepted": 0, "angle_from_the_leaving_atom": 111}, {"atoms": "Zr2–O5", "group": "O(Si)", "length_ang": 1.987, "bond_order": 0.83, "charge": -0.92, "hydrogen_bonds_accepted": 0, "angle_from_the_leaving_atom": 107}, {"atoms": "Zr2–F9", "group": "FH", "length_ang": 2.59, "bond_order": 0.15, "charge": -0.51, "hydrogen_bonds_accepted": 0, "angle_from_the_leaving_atom": 74}, {"atoms": "Zr2–O12", "group": "OH₂", "length_ang": 2.318, "bond_order": 0.32, "charge": -0.71, "hydrogen_bonds_accepted": 0, "angle_from_the_leaving_atom": 156}, {"atoms": "Zr2–O13", "group": "OH₂", "length_ang": 2.34, "bond_order": 0.29, "charge": -0.7, "hydrogen_bonds_accepted": 0, "angle_from_the_leaving_atom": 86}], "other_imaginary_modes_counted_as_real_per_cm": ["22i"]}, {"point": "intermediate 1", "what": "an intermediate with the bond whole, and a new group other than water on the metal", "molecules": "Si₃ZrH₁₆O₆F⁺ + 2 H₂O", "free_energy_at_25_C_kJ_per_mol": {"ωB97M-V": -42.6, "PBE0-D3(BJ)": -14.9, "r²SCAN-D4": -27.8, "LC-ωPBE-D3(BJ)": -31.6, "ωB97M-V in C-PCM": -58.6}, "energy_without_thermal_terms_by_ωB97M-V_kJ_per_mol": -124.4, "centre": "Zr2", "centre's_charge": 1.75, "centre's_neighbours": [{"atoms": "Zr2–O7", "group": "O(Si), which leaves", "length_ang": 1.99, "bond_order": 0.82, "charge": -0.93, "hydrogen_bonds_accepted": 0}, {"atoms": "Zr2–O1", "group": "OH₂", "length_ang": 2.343, "bond_order": 0.3, "charge": -0.7, "hydrogen_bonds_accepted": 0, "angle_from_the_leaving_atom": 80}, {"atoms": "Zr2–O3", "group": "O(Si)", "length_ang": 2.007, "bond_order": 0.79, "charge": -0.94, "hydrogen_bonds_accepted": 0, "angle_from_the_leaving_atom": 113}, {"atoms": "Zr2–O5", "group": "O(Si)", "length_ang": 1.995, "bond_order": 0.81, "charge": -0.93, "hydrogen_bonds_accepted": 0, "angle_from_the_leaving_atom": 108}, {"atoms": "Zr2–F9", "group": "FH", "length_ang": 2.364, "bond_order": 0.24, "charge": -0.5, "hydrogen_bonds_accepted": 0, "angle_from_the_leaving_atom": 77}, {"atoms": "Zr2–O12", "group": "OH₂", "length_ang": 2.32, "bond_order": 0.32, "charge": -0.71, "hydrogen_bonds_accepted": 0, "angle_from_the_leaving_atom": 155}, {"atoms": "Zr2–O13", "group": "OH₂", "length_ang": 2.349, "bond_order": 0.29, "charge": -0.7, "hydrogen_bonds_accepted": 0, "angle_from_the_leaving_atom": 84}]}, {"point": "saddle 2", "what": "Between the two ends of its descents, H24 moves from F9 to O11 and H28 moves from O11 to O3.", "unstable_mode_per_cm": "35i", "that_mode_mostly_changes": ["O3–H28"], "free_energy_at_25_C_kJ_per_mol": {"ωB97M-V": -38.6, "PBE0-D3(BJ)": -9.2, "r²SCAN-D4": -25.9, "LC-ωPBE-D3(BJ)": -27.0, "ωB97M-V in C-PCM": -49.6}, "energy_without_thermal_terms_by_ωB97M-V_kJ_per_mol": -125.5, "centre": "Zr2", "centre's_charge": 1.75, "centre's_neighbours": [{"atoms": "Zr2–O7", "group": "O(Si), which leaves", "length_ang": 2.008, "bond_order": 0.78, "charge": -0.95, "hydrogen_bonds_accepted": 0}, {"atoms": "Zr2–O1", "group": "OH₂", "length_ang": 2.339, "bond_order": 0.31, "charge": -0.71, "hydrogen_bonds_accepted": 0, "angle_from_the_leaving_atom": 147}, {"atoms": "Zr2–O3", "group": "O(Si)", "length_ang": 2.013, "bond_order": 0.77, "charge": -0.94, "hydrogen_bonds_accepted": 0, "angle_from_the_leaving_atom": 115}, {"atoms": "Zr2–O5", "group": "O(Si)", "length_ang": 2.007, "bond_order": 0.79, "charge": -0.94, "hydrogen_bonds_accepted": 0, "angle_from_the_leaving_atom": 117}, {"atoms": "Zr2–F9", "group": "F", "length_ang": 2.28, "bond_order": 0.29, "charge": -0.52, "hydrogen_bonds_accepted": 1, "angle_from_the_leaving_atom": 76}, {"atoms": "Zr2–O10", "group": "OH₂", "length_ang": 2.349, "bond_order": 0.29, "charge": -0.69, "hydrogen_bonds_accepted": 0, "angle_from_the_leaving_atom": 78}, {"atoms": "Zr2–O13", "group": "OH₂", "length_ang": 2.336, "bond_order": 0.31, "charge": -0.7, "hydrogen_bonds_accepted": 0, "angle_from_the_leaving_atom": 78}], "other_changing_bonds": [{"atoms": "O3–H28", "length_ang": 2.363, "bond_order": 0}, {"atoms": "F9–H24", "length_ang": 1.139, "bond_order": 0.4}, {"atoms": "O11–H24", "length_ang": 1.207, "bond_order": 0.41}]}, {"point": "intermediate 2", "what": "an intermediate with the bond whole, and a new group other than water on the metal", "molecules": "Si₃ZrH₁₄O₅F⁺ + 3 H₂O", "free_energy_at_25_C_kJ_per_mol": {"ωB97M-V": -84.6, "PBE0-D3(BJ)": -63.3, "r²SCAN-D4": -69.1, "LC-ωPBE-D3(BJ)": -80.2, "ωB97M-V in C-PCM": -104.2}, "energy_without_thermal_terms_by_ωB97M-V_kJ_per_mol": -173.3, "note": "It's the same molecule as intermediate 3, but for its conformer and any protons away from the centre, with a like group named as the one that leaves. So no saddle need be crossed between them.", "centre": "Zr2", "centre's_charge": 1.79, "centre's_neighbours": [{"atoms": "Zr2–O7", "group": "O(Si), which leaves", "length_ang": 1.98, "bond_order": 0.86, "charge": -0.92, "hydrogen_bonds_accepted": 0}, {"atoms": "Zr2–O1", "group": "OH₂", "length_ang": 2.251, "bond_order": 0.36, "charge": -0.72, "hydrogen_bonds_accepted": 0, "angle_from_the_leaving_atom": 166}, {"atoms": "Zr2–O3", "group": "OH(Si)", "length_ang": 2.257, "bond_order": 0.34, "charge": -0.86, "hydrogen_bonds_accepted": 0, "angle_from_the_leaving_atom": 88}, {"atoms": "Zr2–O5", "group": "O(Si)", "length_ang": 1.965, "bond_order": 0.9, "charge": -0.9, "hydrogen_bonds_accepted": 0, "angle_from_the_leaving_atom": 102}, {"atoms": "Zr2–F9", "group": "F", "length_ang": 1.979, "bond_order": 0.71, "charge": -0.56, "hydrogen_bonds_accepted": 0, "angle_from_the_leaving_atom": 98}, {"atoms": "Zr2–O12", "group": "OH₂", "length_ang": 2.286, "bond_order": 0.32, "charge": -0.7, "hydrogen_bonds_accepted": 0, "angle_from_the_leaving_atom": 87}]}, {"point": "intermediate 3", "what": "an intermediate with the bond whole, and a new group other than water on the metal", "molecules": "Si₃ZrH₁₄O₅F⁺ + 3 H₂O", "free_energy_at_25_C_kJ_per_mol": {"ωB97M-V": -82.3, "PBE0-D3(BJ)": -61.2, "r²SCAN-D4": -67.1, "LC-ωPBE-D3(BJ)": -76.6, "ωB97M-V in C-PCM": -96.7}, "energy_without_thermal_terms_by_ωB97M-V_kJ_per_mol": -174.4, "note": "It's the same molecule as intermediate 2, but for its conformer and any protons away from the centre, with a like group named as the one that leaves. So no saddle need be crossed between them.", "centre": "Zr2", "centre's_charge": 1.8, "centre's_neighbours": [{"atoms": "Zr2–O7", "group": "OH(Si), which leaves", "length_ang": 2.265, "bond_order": 0.34, "charge": -0.85, "hydrogen_bonds_accepted": 0}, {"atoms": "Zr2–O1", "group": "OH₂", "length_ang": 2.286, "bond_order": 0.33, "charge": -0.72, "hydrogen_bonds_accepted": 0, "angle_from_the_leaving_atom": 79}, {"atoms": "Zr2–O3", "group": "O(Si)", "length_ang": 1.972, "bond_order": 0.88, "charge": -0.91, "hydrogen_bonds_accepted": 0, "angle_from_the_leaving_atom": 91}, {"atoms": "Zr2–O5", "group": "O(Si)", "length_ang": 1.977, "bond_order": 0.85, "charge": -0.91, "hydrogen_bonds_accepted": 0, "angle_from_the_leaving_atom": 84}, {"atoms": "Zr2–F9", "group": "F", "length_ang": 1.975, "bond_order": 0.72, "charge": -0.55, "hydrogen_bonds_accepted": 0, "angle_from_the_leaving_atom": 167}, {"atoms": "Zr2–O12", "group": "OH₂", "length_ang": 2.26, "bond_order": 0.36, "charge": -0.71, "hydrogen_bonds_accepted": 0, "angle_from_the_leaving_atom": 84}], "imaginary_modes_counted_as_real_per_cm": ["13i"]}, {"point": "saddle 3", "what": "Between the two ends of its descents, Zr2–O7 breaks.", "unstable_mode_per_cm": "88i", "that_mode_mostly_changes": ["Zr2–O7"], "free_energy_at_25_C_kJ_per_mol": {"ωB97M-V": -66.1, "PBE0-D3(BJ)": -38.1, "r²SCAN-D4": -46.8, "LC-ωPBE-D3(BJ)": -58.2, "ωB97M-V in C-PCM": -80.1}, "energy_without_thermal_terms_by_ωB97M-V_kJ_per_mol": -158.8, "centre": "Zr2", "centre's_charge": 1.79, "centre's_neighbours": [{"atoms": "Zr2–O7", "group": "OH(Si), which leaves", "length_ang": 3.081, "bond_order": 0.07, "charge": -0.88, "hydrogen_bonds_accepted": 0}, {"atoms": "Zr2–O1", "group": "OH₂", "length_ang": 2.306, "bond_order": 0.32, "charge": -0.71, "hydrogen_bonds_accepted": 0, "angle_from_the_leaving_atom": 130}, {"atoms": "Zr2–O3", "group": "O(Si)", "length_ang": 1.973, "bond_order": 0.86, "charge": -0.91, "hydrogen_bonds_accepted": 0, "angle_from_the_leaving_atom": 68}, {"atoms": "Zr2–O5", "group": "O(Si)", "length_ang": 1.974, "bond_order": 0.86, "charge": -0.91, "hydrogen_bonds_accepted": 0, "angle_from_the_leaving_atom": 70}, {"atoms": "Zr2–F9", "group": "F", "length_ang": 1.975, "bond_order": 0.71, "charge": -0.56, "hydrogen_bonds_accepted": 0, "angle_from_the_leaving_atom": 68}, {"atoms": "Zr2–O11", "group": "OH₂", "length_ang": 2.26, "bond_order": 0.37, "charge": -0.71, "hydrogen_bonds_accepted": 0, "angle_from_the_leaving_atom": 136}, {"atoms": "Zr2–O13", "group": "OH₂", "length_ang": 2.316, "bond_order": 0.31, "charge": -0.71, "hydrogen_bonds_accepted": 0, "angle_from_the_leaving_atom": 130}]}, {"point": "the products' complex", "molecules": "Si₂ZrH₁₂O₅F⁺ + SiH₄O + 2 H₂O", "free_energy_at_25_C_kJ_per_mol": {"ωB97M-V": -76.7, "PBE0-D3(BJ)": -55.4, "r²SCAN-D4": -60.3, "LC-ωPBE-D3(BJ)": -69.2, "ωB97M-V in C-PCM": -84.2}, "energy_without_thermal_terms_by_ωB97M-V_kJ_per_mol": -173.2, "centre": "Zr2", "centre's_charge": 1.8, "centre's_neighbours": [{"atoms": "Zr2–O7", "group": "OH(Si), which leaves", "length_ang": 4.057, "bond_order": 0, "charge": -0.86, "hydrogen_bonds_accepted": 2}, {"atoms": "Zr2–O1", "group": "OH₂", "length_ang": 2.281, "bond_order": 0.34, "charge": -0.72, "hydrogen_bonds_accepted": 0}, {"atoms": "Zr2–O3", "group": "O(Si)", "length_ang": 1.976, "bond_order": 0.87, "charge": -0.91, "hydrogen_bonds_accepted": 0}, {"atoms": "Zr2–O5", "group": "O(Si)", "length_ang": 1.975, "bond_order": 0.87, "charge": -0.91, "hydrogen_bonds_accepted": 0}, {"atoms": "Zr2–F9", "group": "F", "length_ang": 1.977, "bond_order": 0.72, "charge": -0.56, "hydrogen_bonds_accepted": 0}, {"atoms": "Zr2–O11", "group": "OH₂", "length_ang": 2.271, "bond_order": 0.35, "charge": -0.72, "hydrogen_bonds_accepted": 0}, {"atoms": "Zr2–O13", "group": "OH₂", "length_ang": 2.287, "bond_order": 0.33, "charge": -0.72, "hydrogen_bonds_accepted": 0}]}], "barrier": {"at_25_C_kJ_per_mol": {"ωB97M-V": 28.8, "PBE0-D3(BJ)": 38.9, "r²SCAN-D4": 34.3, "LC-ωPBE-D3(BJ)": 35.1, "ωB97M-V in C-PCM": 27.3}, "range_over_the_methods_kJ_per_mol": 11.6, "that_range_as_percent_of_ωB97M-V's_barrier": 40, "by_ωB97M-V_it_runs": "from the reactants' complex to saddle 1", "its_parts_by_ωB97M-V_kJ_per_mol": {"energy_in_a_vacuum": -4.7, "the_continuum": 30.1, "zero_point_energy": -0.1, "thermal_enthalpy": -0.2, "minus_T_times_entropy": 3.7}, "the_same_rise_by_the_structures'_B3LYP-D4_kJ_per_mol": 55.7}, "rates": [{"celsius": 25, "barrier_by_ωB97M-V_kJ_per_mol": 28.8, "log10_of_the_rate_per_second_with_1_mol_per_L_of_etchant_with_its_parts_together": {"ωB97M-V": 7.7, "PBE0-D3(BJ)": 6.0, "r²SCAN-D4": 6.8, "LC-ωPBE-D3(BJ)": 6.6, "ωB97M-V in C-PCM": 8.0}}, {"celsius": 80, "barrier_by_ωB97M-V_kJ_per_mol": 29.5, "log10_of_the_rate_per_second_with_1_mol_per_L_of_etchant_with_its_parts_together": {"ωB97M-V": 8.5, "PBE0-D3(BJ)": 6.9, "r²SCAN-D4": 7.7, "LC-ωPBE-D3(BJ)": 7.6, "ωB97M-V in C-PCM": 8.6}}], "another_path": {"mechanism": "binding first: the metal takes a new group, beside its waters or in place of one, and the bond breaks afterwards", "points": ["the reactants' complex", {"point": "saddle 4", "what": "Between the two ends of its descents, Zr2–F9 forms and H24 moves from F9 to O11.", "unstable_mode_per_cm": "301i", "that_mode_mostly_changes": ["Zr2–F9"], "free_energy_at_25_C_kJ_per_mol": {"ωB97M-V": -36.5, "PBE0-D3(BJ)": -11.5, "r²SCAN-D4": -24.8, "LC-ωPBE-D3(BJ)": -26.1, "ωB97M-V in C-PCM": -56.4}, "energy_without_thermal_terms_by_ωB97M-V_kJ_per_mol": -117.8, "centre": "Zr2", "centre's_charge": 1.74, "centre's_neighbours": [{"atoms": "Zr2–O7", "group": "O(Si), which leaves", "length_ang": 1.992, "bond_order": 0.83, "charge": -0.92, "hydrogen_bonds_accepted": 0}, {"atoms": "Zr2–O1", "group": "OH₂", "length_ang": 2.388, "bond_order": 0.27, "charge": -0.71, "hydrogen_bonds_accepted": 0, "angle_from_the_leaving_atom": 131}, {"atoms": "Zr2–O3", "group": "O(Si)", "length_ang": 1.991, "bond_order": 0.84, "charge": -0.92, "hydrogen_bonds_accepted": 0, "angle_from_the_leaving_atom": 90}, {"atoms": "Zr2–O5", "group": "O(Si)", "length_ang": 1.987, "bond_order": 0.84, "charge": -0.92, "hydrogen_bonds_accepted": 0, "angle_from_the_leaving_atom": 101}, {"atoms": "Zr2–F9", "group": "FH", "length_ang": 2.654, "bond_order": 0.13, "charge": -0.55, "hydrogen_bonds_accepted": 0, "angle_from_the_leaving_atom": 72}, {"atoms": "Zr2–O12", "group": "OH₂", "length_ang": 2.256, "bond_order": 0.36, "charge": -0.7, "hydrogen_bonds_accepted": 0, "angle_from_the_leaving_atom": 83}, {"atoms": "Zr2–O13", "group": "OH₂", "length_ang": 2.351, "bond_order": 0.29, "charge": -0.7, "hydrogen_bonds_accepted": 0, "angle_from_the_leaving_atom": 152}], "other_changing_bonds": [{"atoms": "F9–H24", "length_ang": 1.059, "bond_order": 0.49}, {"atoms": "O11–H24", "length_ang": 1.318, "bond_order": 0.33}]}, {"point": "intermediate 4", "what": "an intermediate with the bond whole, and a new group other than water on the metal", "molecules": "Si₃ZrH₁₃O₅F + H₃O⁺ + 2 H₂O", "free_energy_at_25_C_kJ_per_mol": {"ωB97M-V": -79.3, "PBE0-D3(BJ)": -61.8, "r²SCAN-D4": -68.2, "LC-ωPBE-D3(BJ)": -77.3, "ωB97M-V in C-PCM": -90.3}, "energy_without_thermal_terms_by_ωB97M-V_kJ_per_mol": -158.6, "centre": "Zr2", "centre's_charge": 1.76, "centre's_neighbours": [{"atoms": "Zr2–O7", "group": "O(Si), which leaves", "length_ang": 1.977, "bond_order": 0.86, "charge": -0.91, "hydrogen_bonds_accepted": 0}, {"atoms": "Zr2–O1", "group": "OH₂", "length_ang": 2.29, "bond_order": 0.32, "charge": -0.71, "hydrogen_bonds_accepted": 0, "angle_from_the_leaving_atom": 87}, {"atoms": "Zr2–O3", "group": "O(Si)", "length_ang": 2.108, "bond_order": 0.55, "charge": -0.97, "hydrogen_bonds_accepted": 1, "angle_from_the_leaving_atom": 98}, {"atoms": "Zr2–O5", "group": "O(Si)", "length_ang": 1.986, "bond_order": 0.83, "charge": -0.92, "hydrogen_bonds_accepted": 0, "angle_from_the_leaving_atom": 100}, {"atoms": "Zr2–F9", "group": "F", "length_ang": 2.004, "bond_order": 0.66, "charge": -0.59, "hydrogen_bonds_accepted": 0, "angle_from_the_leaving_atom": 101}, {"atoms": "Zr2–O12", "group": "OH₂", "length_ang": 2.321, "bond_order": 0.3, "charge": -0.7, "hydrogen_bonds_accepted": 0, "angle_from_the_leaving_atom": 166}]}, {"point": "saddle 5", "what": "Between the two ends of its descents, H31 moves from O13 to O7.", "unstable_mode_per_cm": "432i", "that_mode_mostly_changes": ["O7–H31", "O13–H31"], "free_energy_at_25_C_kJ_per_mol": {"ωB97M-V": -71.9, "PBE0-D3(BJ)": -56.7, "r²SCAN-D4": -65.2, "LC-ωPBE-D3(BJ)": -71.0, "ωB97M-V in C-PCM": -81.6}, "energy_without_thermal_terms_by_ωB97M-V_kJ_per_mol": -156.2, "centre": "Zr2", "centre's_charge": 1.77, "centre's_neighbours": [{"atoms": "Zr2–O7", "group": "O(Si), which leaves", "length_ang": 2.16, "bond_order": 0.47, "charge": -0.93, "hydrogen_bonds_accepted": 1}, {"atoms": "Zr2–O1", "group": "OH₂", "length_ang": 2.335, "bond_order": 0.28, "charge": -0.69, "hydrogen_bonds_accepted": 1, "angle_from_the_leaving_atom": 82}, {"atoms": "Zr2–O3", "group": "O(Si)", "length_ang": 1.973, "bond_order": 0.88, "charge": -0.9, "hydrogen_bonds_accepted": 0, "angle_from_the_leaving_atom": 94}, {"atoms": "Zr2–O5", "group": "O(Si)", "length_ang": 1.97, "bond_order": 0.88, "charge": -0.9, "hydrogen_bonds_accepted": 0, "angle_from_the_leaving_atom": 94}, {"atoms": "Zr2–F9", "group": "F", "length_ang": 1.996, "bond_order": 0.68, "charge": -0.58, "hydrogen_bonds_accepted": 0, "angle_from_the_leaving_atom": 162}, {"atoms": "Zr2–O12", "group": "OH₂", "length_ang": 2.298, "bond_order": 0.31, "charge": -0.7, "hydrogen_bonds_accepted": 0, "angle_from_the_leaving_atom": 81}], "other_changing_bonds": [{"atoms": "O7–H31", "length_ang": 1.263, "bond_order": 0.36}, {"atoms": "O13–H31", "length_ang": 1.159, "bond_order": 0.47}]}, "intermediate 3", "saddle 3", "the products' complex"], "barrier_at_25_C_kJ_per_mol": {"ωB97M-V": 29.6, "PBE0-D3(BJ)": 36.3, "r²SCAN-D4": 29.7, "LC-ωPBE-D3(BJ)": 34.4, "ωB97M-V in C-PCM": 24.2}}, "a_third_path": {"mechanism": "binding first: the metal takes a new group, beside its waters or in place of one, and the bond breaks afterwards", "points": ["the reactants' complex", {"point": "saddle 6", "what": "Between the two ends of its descents, Zr2–F9 forms, H24 moves from F9 to O11 and H28 moves from O11 to O7.", "unstable_mode_per_cm": "57, which isn't imaginary", "that_mode_mostly_changes": ["Zr2–F9"], "free_energy_at_25_C_kJ_per_mol": {"ωB97M-V": -19.1, "PBE0-D3(BJ)": -6.1, "r²SCAN-D4": -9.3, "LC-ωPBE-D3(BJ)": -13.8, "ωB97M-V in C-PCM": -19.9}, "energy_without_thermal_terms_by_ωB97M-V_kJ_per_mol": -100.3, "centre": "Zr2", "centre's_charge": 1.81, "centre's_neighbours": [{"atoms": "Zr2–O7", "group": "O(Si), which leaves", "length_ang": 2.015, "bond_order": 0.76, "charge": -0.93, "hydrogen_bonds_accepted": 1}, {"atoms": "Zr2–O1", "group": "OH₂", "length_ang": 2.258, "bond_order": 0.37, "charge": -0.7, "hydrogen_bonds_accepted": 0, "angle_from_the_leaving_atom": 160}, {"atoms": "Zr2–O3", "group": "O(Si)", "length_ang": 1.944, "bond_order": 0.96, "charge": -0.88, "hydrogen_bonds_accepted": 0, "angle_from_the_leaving_atom": 100}, {"atoms": "Zr2–O5", "group": "O(Si)", "length_ang": 1.963, "bond_order": 0.89, "charge": -0.91, "hydrogen_bonds_accepted": 0, "angle_from_the_leaving_atom": 97}, {"atoms": "Zr2–F9", "group": "FH", "length_ang": 3.225, "bond_order": 0.04, "charge": -0.55, "hydrogen_bonds_accepted": 0, "angle_from_the_leaving_atom": 90}, {"atoms": "Zr2–O13", "group": "OH₂", "length_ang": 2.197, "bond_order": 0.43, "charge": -0.71, "hydrogen_bonds_accepted": 0, "angle_from_the_leaving_atom": 85}], "other_changing_bonds": [{"atoms": "F9–H24", "length_ang": 0.993, "bond_order": 0.59}, {"atoms": "O11–H24", "length_ang": 1.473, "bond_order": 0.22}]}, "intermediate 3", "saddle 3", "the products' complex"], "barrier_at_25_C_kJ_per_mol": {"ωB97M-V": 47.0, "PBE0-D3(BJ)": 41.6, "r²SCAN-D4": 45.2, "LC-ωPBE-D3(BJ)": 46.7, "ωB97M-V in C-PCM": 56.9}}, "net_reaction": {"about": "That bond's reaction with the neutral reagent, between separate molecules in the continuum with no explicit water, each at 1 mol/L but for water, which is pure. Against eight measured equilibria, ωB97M-V's net reactions are 28 kJ/mol (109%) too favourable for the four in which HF replaces a borate's OH, and 6 (47%) off on average for the rest. Against the NBS tables (Wagman et al., J. Phys. Chem. Ref. Data 11, Suppl. 2, 1982), ωB97M-V in SMD hydrates a lone HF 14 kJ/mol (43%) too weakly, and a water 4 kJ/mol (16%) too strongly, which by itself makes the side with HF too high.", "smiles": "F + [OH][Zr]([O][SiH3])([O][SiH3])[O][SiH3] >> O[SiH3] + [OH][Zr]([F])([O][SiH3])[O][SiH3]", "free_energy_at_25_C_kJ_per_mol": {"ωB97M-V": -35.4, "PBE0-D3(BJ)": -33.3, "r²SCAN-D4": -37.4, "LC-ωPBE-D3(BJ)": -36.5, "CCSD(T)": -30.8, "ωB97M-V in C-PCM": -28.8}, "energy_without_thermal_terms_by_ωB97M-V_kJ_per_mol": -33.1}, "other_saddles_or_held_points": {"about": "These are the structures' own B3LYP-D4 energies, with no thermal terms, above the reactants' complex. None is on the paths above.", "list": [{"between": ["intermediate 4", "intermediate 2"], "is_a_saddle": true, "energy_kJ_per_mol": -9.2, "changing_bonds_ang": ["O–H 1.19", "O–H 1.22"]}, {"between": ["the reactants' complex", "intermediate 2"], "is_a_saddle": true, "energy_kJ_per_mol": 37.9, "changing_bonds_ang": ["Zr–F 3.34", "F–H 0.99", "O–H 1.48"]}]}, "starts_in_the_search": 9587, "doubts": ["Some of these results are doubtful; see the notes after them."], "series": ["M(OSiH₃)₂(OH)–OSiH₃, in which what changes is the element M", "Zr(OSiH₃)₂(OH)–OSiH₃ with each etchant"], "structures_ang": {"the separate cluster": ["O -0.177 1.186 2.701", "Zr -0.096 0.355 0.902", "O -0.462 1.687 -0.505", "Si -0.640 2.580 -1.862", "O -1.450 -1.080 0.839", "Si -2.496 -2.246 0.376", "O 1.692 -0.404 0.566", "Si 3.131 -1.044 0.136", "H 0.309 1.961 3.020", "H -0.768 4.020 -1.515", "H 0.538 2.410 -2.753", "H -1.858 2.160 -2.602", "H -1.784 -3.538 0.197", "H -3.550 -2.425 1.408", "H -3.148 -1.882 -0.909", "H 2.962 -2.459 -0.288", "H 4.076 -1.004 1.283", "H 3.722 -0.279 -0.993"], "the reactants' complex": ["O -1.909 -1.164 0.006", "Zr 0.053 -0.144 -0.638", "O 1.523 1.064 -1.144", "Si 2.519 2.317 -1.471", "O 0.420 -1.774 -1.689", "Si 0.293 -3.212 -2.456", "O 0.702 -0.756 1.179", "Si 0.481 -2.000 2.234", "F 0.701 3.189 1.573", "O -3.127 0.627 1.617", "O -1.241 0.507 -2.419", "O 2.057 1.336 2.276", "O -1.028 1.649 0.222", "H -2.494 -0.642 0.613", "H 1.743 3.570 -1.659", "H 3.482 2.513 -0.356", "H 3.286 2.044 -2.715", "H 0.357 -3.018 -3.928", "H 1.403 -4.110 -2.046", "H -0.999 -3.867 -2.120", "H 0.349 -3.285 1.503", "H -0.742 -1.782 3.048", "H 1.651 -2.078 3.144", "H 1.316 2.417 1.880", "H -3.044 0.501 2.576", "H -2.478 -1.541 -0.684", "H -4.039 0.925 1.471", "H -1.650 -0.169 -2.984", "H -1.904 1.206 -2.297", "H 2.953 1.386 1.906", "H 1.632 0.540 1.858", "H -0.455 2.291 0.706", "H -1.811 1.458 0.794"], "saddle 1": ["O 0.576 1.237 1.837", "Zr -0.562 0.112 0.145", "O -2.280 -0.251 -0.798", "Si -3.294 -0.994 -1.834", "O 0.965 0.649 -1.007", "Si 2.421 1.190 -1.493", "O 0.017 -1.459 1.206", "Si 0.389 -2.912 1.838", "F -0.189 -1.802 -1.560", "O 0.816 3.785 0.917", "O 2.155 -2.426 -1.705", "O -1.177 2.318 -0.210", "O -2.078 0.511 1.883", "H 1.385 0.793 2.135", "H -4.661 -0.422 -1.705", "H -3.379 -2.452 -1.553", "H -2.852 -0.815 -3.243", "H 2.534 2.660 -1.289", "H 3.514 0.534 -0.726", "H 2.626 0.906 -2.938", "H 0.262 -2.886 3.320", "H 1.788 -3.286 1.496", "H -0.516 -3.968 1.311", "H 0.785 -2.069 -1.609", "H 0.662 4.565 1.474", "H 1.566 4.012 0.344", "H 0.819 2.174 1.635", "H 2.264 -3.358 -1.958", "H 2.594 -2.344 -0.841", "H -2.049 2.579 0.126", "H -0.537 2.997 0.119", "H -1.714 0.503 2.784", "H -2.850 -0.079 1.898"], "intermediate 1": ["O 0.434 1.309 1.660", "Zr -0.597 -0.002 0.014", "O -2.332 -0.326 -0.940", "Si -3.279 -1.134 -1.987", "O 1.063 0.412 -1.013", "Si 2.569 0.934 -1.329", "O -0.160 -1.416 1.345", "Si 0.601 -2.406 2.386", "F -0.264 -1.904 -1.350", "O 0.703 3.788 0.566", "O 1.860 -2.976 -1.397", "O -1.100 2.159 -0.665", "O -2.201 0.660 1.597", "H 1.248 0.923 2.020", "H -4.628 -0.508 -2.039", "H -3.452 -2.555 -1.580", "H -2.715 -1.114 -3.364", "H 3.244 1.417 -0.094", "H 3.385 -0.174 -1.899", "H 2.547 2.049 -2.313", "H 1.517 -3.329 1.659", "H -0.380 -3.227 3.144", "H 1.413 -1.626 3.360", "H 0.691 -2.355 -1.354", "H 0.407 4.570 1.061", "H 1.520 4.058 0.117", "H 0.663 2.231 1.387", "H 2.151 -3.208 -0.498", "H 2.552 -2.393 -1.755", "H -2.008 2.453 -0.492", "H -0.506 2.876 -0.334", "H -1.920 0.661 2.527", "H -3.027 0.152 1.560"], "saddle 2": ["O 1.020 -1.892 -0.454", "Zr -0.257 0.063 -0.316", "O 0.833 0.263 1.364", "Si 1.042 -0.202 2.914", "O 0.825 0.372 -1.978", "Si 1.516 1.354 -3.076", "O -2.085 0.890 -0.236", "Si -2.981 2.231 -0.013", "F 0.147 2.306 -0.242", "O -1.458 -1.246 -1.853", "O 2.291 2.734 0.607", "O -0.065 -3.773 1.186", "O -1.406 -1.420 1.075", "H 1.195 -2.212 -1.352", "H 1.246 -1.672 3.021", "H -0.129 0.166 3.754", "H 2.244 0.472 3.474", "H 0.516 2.259 -3.704", "H 2.573 2.198 -2.452", "H 2.150 0.550 -4.156", "H -2.635 2.917 1.262", "H -2.802 3.201 -1.126", "H -4.423 1.867 0.045", "H 1.188 2.549 0.152", "H -2.292 -1.623 -1.531", "H -0.985 -1.978 -2.283", "H 0.747 -2.677 0.080", "H 2.521 1.881 1.025", "H 2.926 2.861 -0.121", "H -0.425 -4.605 0.839", "H 0.384 -4.004 2.015", "H -1.065 -2.340 1.190", "H -2.356 -1.492 0.892"], "intermediate 2": ["O 0.865 0.031 1.847", "Zr -0.474 1.196 0.462", "O 0.212 -0.349 -1.032", "Si 1.279 -0.253 -2.328", "O -1.971 0.054 1.024", "Si -3.228 -0.975 1.209", "O -1.263 2.195 -1.053", "Si -1.810 2.539 -2.554", "F -0.550 2.638 1.815", "O 0.196 -2.544 2.304", "O -0.549 -2.680 -0.331", "O 1.558 1.991 -0.219", "O 3.431 0.775 1.265", "H 1.842 0.134 1.764", "H 2.678 -0.301 -1.850", "H 1.004 -1.422 -3.194", "H 1.016 1.006 -3.050", "H -2.832 -2.129 2.056", "H -4.358 -0.272 1.870", "H -3.690 -1.480 -0.108", "H -1.943 1.296 -3.359", "H -0.871 3.456 -3.252", "H -3.141 3.196 -2.472", "H 2.373 1.694 0.264", "H 0.892 -3.129 2.646", "H -0.551 -2.646 2.916", "H 0.664 -0.921 2.044", "H -0.094 -1.299 -0.769", "H -0.093 -3.393 -0.804", "H -0.270 -2.762 0.613", "H 1.668 2.925 -0.455", "H 3.964 1.243 1.928", "H 4.046 0.183 0.804"], "intermediate 3": ["O -2.111 1.052 -1.109", "Zr -1.084 0.466 0.848", "O 0.235 0.075 2.261", "Si 1.526 -0.557 3.037", "O -2.207 -1.155 0.987", "Si -3.346 -2.314 1.156", "O 0.094 -0.781 -0.630", "Si -0.007 -2.445 -0.875", "F -2.274 1.740 1.777", "O 2.967 1.692 0.066", "O -0.216 2.310 -2.490", "O 0.298 2.131 0.199", "O 1.802 0.494 -2.103", "H -2.958 1.524 -1.064", "H 2.726 -0.521 2.158", "H 1.261 -1.969 3.416", "H 1.817 0.223 4.266", "H -4.223 -2.359 -0.043", "H -4.185 -2.036 2.350", "H -2.704 -3.643 1.322", "H 1.073 -2.797 -1.823", "H 0.191 -3.123 0.422", "H -1.327 -2.785 -1.444", "H 1.278 1.995 0.276", "H 3.382 1.089 0.704", "H 3.549 2.467 0.022", "H -1.540 1.532 -1.769", "H 0.542 1.702 -2.646", "H -0.237 2.942 -3.224", "H 0.153 2.473 -0.713", "H 0.765 -0.286 -1.214", "H 2.361 -0.051 -2.679", "H 2.400 0.915 -1.441"], "saddle 3": ["O -2.022 1.009 1.519", "Zr -0.899 -0.023 -0.210", "O 0.267 -0.338 -1.770", "Si 1.594 -0.357 -2.720", "O -0.252 -1.245 1.199", "Si 0.204 -1.830 2.655", "O -1.014 -2.942 -1.191", "Si 0.290 -3.848 -0.700", "F -2.723 -0.568 -0.735", "O -0.042 2.127 2.985", "O 0.714 1.407 0.468", "O 0.738 3.321 -1.471", "O -1.583 1.936 -1.237", "H -2.706 1.652 1.272", "H 1.620 0.845 -3.595", "H 1.584 -1.570 -3.579", "H 2.831 -0.368 -1.897", "H 0.355 -0.723 3.636", "H 1.505 -2.538 2.540", "H -0.813 -2.782 3.171", "H -0.031 -4.316 0.664", "H 1.542 -3.055 -0.693", "H 0.471 -5.012 -1.604", "H 0.603 1.770 1.381", "H -0.066 3.043 3.307", "H -1.435 1.465 2.175", "H 0.299 1.595 3.723", "H -1.040 -2.649 -2.115", "H 0.889 2.168 -0.137", "H -2.126 1.832 -2.035", "H 0.801 4.271 -1.282", "H 1.290 3.174 -2.256", "H -0.844 2.551 -1.471"], "the products' complex": ["O -1.272 -1.020 1.188", "Zr 0.153 -1.494 -0.529", "O 1.351 -1.407 -2.098", "Si 2.413 -0.842 -3.205", "O 1.263 -2.461 0.787", "Si 2.313 -2.759 2.004", "O -3.206 0.677 0.152", "Si -3.142 2.256 0.728", "F -1.137 -2.888 -1.076", "O 0.252 0.582 2.763", "O 1.145 0.419 0.188", "O 0.361 2.224 -1.698", "O -1.189 -0.007 -1.632", "H -2.074 -0.512 0.929", "H 2.191 0.609 -3.447", "H 2.248 -1.568 -4.490", "H 3.808 -1.031 -2.728", "H 2.187 -4.169 2.454", "H 2.035 -1.864 3.159", "H 3.710 -2.527 1.553", "H -3.824 2.345 2.039", "H -3.778 3.176 -0.241", "H -1.697 2.533 0.859", "H 0.927 0.659 1.121", "H 0.815 0.166 3.436", "H -0.835 -0.486 1.899", "H -0.118 1.376 3.180", "H -4.074 0.273 -0.012", "H 0.960 1.207 -0.378", "H -0.015 3.097 -1.505", "H 0.972 2.355 -2.441", "H -2.016 0.228 -1.152", "H -0.729 0.853 -1.805"], "saddle 4": ["O -2.228 0.853 -1.360", "Zr -0.672 0.282 0.359", "O -0.662 -0.138 2.305", "Si -0.253 -0.069 3.880", "O -0.522 2.253 0.561", "Si -0.331 3.813 0.117", "O 1.248 -0.239 0.250", "Si 2.640 -0.874 0.809", "F 0.253 0.989 -2.026", "O 0.997 -2.913 -1.985", "O 1.863 -0.524 -2.903", "O -0.995 -1.707 -0.655", "O -2.906 -0.152 0.948", "H -2.897 1.519 -1.135", "H 0.265 -1.383 4.344", "H 0.795 0.959 4.118", "H -1.440 0.278 4.709", "H 1.086 4.088 -0.239", "H -0.718 4.712 1.236", "H -1.183 4.137 -1.059", "H 2.640 -0.931 2.296", "H 3.797 -0.049 0.371", "H 2.833 -2.257 0.293", "H 0.967 0.318 -2.428", "H 0.730 -3.579 -2.639", "H 1.872 -0.514 -3.873", "H -1.733 1.209 -2.118", "H 1.634 -3.360 -1.402", "H 1.597 -1.444 -2.634", "H -0.273 -2.184 -1.147", "H -1.838 -1.930 -1.080", "H -3.008 -0.659 1.770", "H -3.555 -0.504 0.318"], "intermediate 4": ["O 2.009 0.236 -1.760", "Zr 0.769 -1.302 -0.601", "O 0.787 0.055 1.011", "Si 0.634 -0.137 2.638", "O -0.109 -2.668 0.543", "Si -1.165 -3.580 1.386", "O -0.805 -0.568 -1.545", "Si -2.225 0.130 -1.935", "F 1.444 -2.623 -1.950", "O 0.747 2.572 -2.313", "O 0.302 2.438 0.269", "O 2.892 -1.745 0.226", "O -2.138 2.961 0.877", "H 1.604 1.096 -2.033", "H 1.696 -1.036 3.159", "H 0.759 1.189 3.296", "H -0.688 -0.715 2.991", "H -2.481 -2.897 1.495", "H -1.371 -4.889 0.711", "H -0.653 -3.837 2.758", "H -1.994 1.348 -2.758", "H -3.072 -0.811 -2.712", "H -2.968 0.531 -0.710", "H 2.920 0.423 -1.483", "H 0.424 2.538 -0.726", "H 1.249 3.341 -2.630", "H -0.036 2.509 -2.886", "H 0.513 1.457 0.534", "H -0.676 2.635 0.505", "H 3.246 -1.421 1.069", "H 3.342 -2.585 0.038", "H -2.239 3.157 1.823", "H -2.717 2.197 0.714"], "saddle 5": ["O -0.848 1.533 -1.155", "Zr 0.001 0.777 0.884", "O 1.148 0.229 2.393", "Si 2.386 -0.253 3.344", "O -1.752 0.030 1.384", "Si -3.247 -0.526 1.726", "O 0.541 -0.931 -0.322", "Si 2.016 -1.541 -0.775", "F -0.355 2.654 1.462", "O -2.724 -0.304 -2.162", "O 1.337 1.836 -2.705", "O 1.913 1.614 -0.077", "O -1.334 -2.216 -1.155", "H -1.298 2.393 -1.097", "H 3.674 0.287 2.834", "H 2.471 -1.736 3.373", "H 2.182 0.238 4.732", "H -3.398 -1.921 1.231", "H -4.280 0.319 1.072", "H -3.480 -0.515 3.193", "H 1.850 -2.989 -1.049", "H 2.510 -0.870 -2.002", "H 3.002 -1.352 0.314", "H 2.811 1.627 0.286", "H -3.605 -0.149 -1.787", "H -2.160 0.428 -1.825", "H -0.145 1.643 -1.852", "H 1.433 2.627 -3.259", "H 1.628 1.091 -3.256", "H 1.950 1.793 -1.048", "H -0.449 -1.607 -0.720", "H -1.795 -2.681 -0.436", "H -1.982 -1.528 -1.546"], "saddle 6": ["O -2.563 0.239 -0.078", "Zr -0.428 0.087 0.643", "O -0.810 -0.576 2.431", "Si -0.973 -0.753 4.054", "O -0.434 2.048 0.724", "Si -0.332 3.592 0.187", "O 1.570 -0.165 0.599", "Si 2.843 -0.902 1.334", "F -0.308 1.359 -2.318", "O 1.658 -2.000 -2.254", "O 2.051 0.765 -1.936", "O -2.950 -1.664 -1.919", "O -0.479 -1.578 -0.790", "H -2.944 1.116 -0.243", "H -0.623 0.514 4.744", "H -2.377 -1.110 4.376", "H -0.074 -1.832 4.532", "H -1.488 3.920 -0.687", "H 0.926 3.799 -0.574", "H -0.341 4.517 1.350", "H 2.628 -2.371 1.403", "H 3.012 -0.380 2.714", "H 4.080 -0.633 0.558", "H 0.660 1.164 -2.208", "H 1.470 -2.346 -3.140", "H 1.970 -1.082 -2.392", "H -2.895 -0.377 -0.783", "H 2.054 0.558 -0.970", "H 2.714 1.458 -2.081", "H -3.558 -2.401 -1.746", "H -3.084 -1.427 -2.851", "H 0.323 -1.780 -1.366", "H -1.298 -1.757 -1.314"]}, "notes_on_the_results": {"doubts": ["For saddle 6: the surface is so flat that the vibrations don't confirm it as a saddle."]}, "run_times": ["search by a learned potential (OrbMol-v2) plus a model of solvation (33 atoms): 931 s on 32 vCPUs (AMD EPYC).", "convergence of saddles, with the descents to their ends, by B3LYP-D4 in C-PCM water, in PySCF, 11 runs (33 atoms): 570 to 2,893 s each on 16 vCPUs (AMD EPYC, Intel Xeon).", "relaxation of the lowest candidates by B3LYP-D4 in C-PCM water, in PySCF, 7 runs (33 atoms): 566 to 1,100 s each on 16 vCPUs (AMD EPYC, Intel Xeon).", "search by a learned potential (OrbMol-v2) plus a model of solvation, 6 runs (14 to 33 atoms): 101 to 2,937 s each on 16 vCPUs (AMD EPYC, Intel Xeon).", "vibrations by B3LYP-D4 in C-PCM water, in PySCF, 15 runs (33 atoms): 901 to 1,813 s each on 32 vCPUs (AMD EPYC, Intel Xeon).", "def2-TZVPD single points in PySCF, in four functionals in SMD water, and in ωB97M-V also in C-PCM and a vacuum, 16 runs (33 atoms): 715 to 1,316 s each on 8 vCPUs (AMD EPYC, Intel Xeon).", "relaxation of the lowest candidates by B3LYP-D4 in C-PCM water, in PySCF, 2 runs (14 to 18 atoms): 261 to 370 s each on 8 vCPUs (AMD EPYC, Intel Xeon).", "vibrations by B3LYP-D4 in C-PCM water, in PySCF, 2 runs (14 to 18 atoms): 184 to 280 s each on 16 vCPUs (AMD EPYC).", "relaxation of the lowest candidates by B3LYP-D4 in C-PCM water, in PySCF, 7 runs (2 to 15 atoms): 12 to 165 s each on 4 vCPUs (AMD EPYC, Intel Xeon).", "vibrations by B3LYP-D4 in C-PCM water, in PySCF, 3 runs (2 to 15 atoms): 7 to 311 s each on 4 vCPUs (AMD EPYC).", "search by a learned potential (OrbMol-v2) plus a model of solvation, 2 runs (2 to 6 atoms): 11 to 18 s each on 4 vCPUs (AMD EPYC).", "def2-TZVPD single points in PySCF, in four functionals in SMD water, and in ωB97M-V also in C-PCM and a vacuum, 5 runs (2 to 18 atoms): 11 to 545 s each on 4 vCPUs (AMD EPYC)."]}